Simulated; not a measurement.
{"formula": "Sr2GaSbO6", "space_group": "I4/m", "property": "infrared spectrum", "method": {"name": "r²SCAN, from the harmonic vibrations at Γ and the Born charges", "program": "dft", "known_error": "In our tests of r²SCAN on 200 measured infrared and Raman lines of 41 crystals, half of the frequencies were within 1.6% and nine in ten within 7%, soft ones worst, but no intensity was compared with a measurement."}, "notes": ["By symmetry, the optical modes are 3Ag + 3Bg + 3Eg, seen in Raman spectra alone; 4Au + 5Eu, seen in infrared spectra alone; and Bu, seen in neither.", "The lines are at their harmonic, transverse frequencies. Stability away from Γ wasn't calculated. Intensities are areas, averaged over directions and for a mole of the formula as it's written. A relative one has the largest as 100, and is null where symmetry forbids the line. Brackets give the direction of the field that is absorbed. Only the main shares of the kinetic energy are given. A line with no motion named may still stretch bonds.", "The values leave out spin–orbit coupling.", "The remaining notes are on the crystal's structure and ground state.", "The gap in r²SCAN is typically 20 to 30% too narrow, by our tests."], "caution": "Some of these results are doubtful; see the notes after them.", "values": {"infrared_active_lines": 9, "strongest_line_cm-1": 656, "its_intensity_km_per_mol": 1779, "total_intensity_km_per_mol": 7584, "highest_polar_longitudinal_frequency_cm-1": 754, "lines": [{"frequency_cm-1": 23, "symmetry": "Eg", "relative_intensity": null, "raman_active": true, "kinetic_energy": "O 97%"}, {"frequency_cm-1": 147, "symmetry": "Eg", "relative_intensity": null, "raman_active": true, "kinetic_energy": "Sr 96%"}, {"frequency_cm-1": 150, "symmetry": "Eu (⊥ c)", "relative_intensity": 33, "raman_active": false, "kinetic_energy": "Sr 62%, O 17%"}, {"frequency_cm-1": 153, "symmetry": "Bg", "relative_intensity": null, "raman_active": true, "kinetic_energy": "Sr 100%"}, {"frequency_cm-1": 168, "symmetry": "Au (∥ c)", "relative_intensity": 12, "raman_active": false, "kinetic_energy": "Sr 62%, Sb 16%"}, {"frequency_cm-1": 177, "symmetry": "Ag", "relative_intensity": null, "raman_active": true, "kinetic_energy": "O 100%"}, {"frequency_cm-1": 240, "symmetry": "Au (∥ c)", "relative_intensity": 56, "raman_active": false, "kinetic_energy": "Ga 65%, O 33%"}, {"frequency_cm-1": 249, "symmetry": "Eu (⊥ c)", "relative_intensity": 84, "raman_active": false, "kinetic_energy": "Ga 51%, O 47%"}, {"frequency_cm-1": 269, "symmetry": "Eu (⊥ c)", "relative_intensity": 15, "raman_active": false, "kinetic_energy": "O 85%"}, {"frequency_cm-1": 284, "symmetry": "Bu", "relative_intensity": null, "raman_active": false, "kinetic_energy": "O 100%"}, {"frequency_cm-1": 326, "symmetry": "Au (∥ c)", "relative_intensity": 30, "raman_active": false, "kinetic_energy": "Sb 49%, O 40%"}, {"frequency_cm-1": 330, "symmetry": "Eu (⊥ c)", "relative_intensity": 48, "raman_active": false, "kinetic_energy": "Sb 48%, O 36%, Ga 15%"}, {"frequency_cm-1": 402, "symmetry": "Eg", "relative_intensity": null, "raman_active": true, "kinetic_energy": "O 100%"}, {"frequency_cm-1": 413, "symmetry": "Bg", "relative_intensity": null, "raman_active": true, "kinetic_energy": "O 100%"}, {"frequency_cm-1": 494, "symmetry": "Ag", "relative_intensity": null, "raman_active": true, "kinetic_energy": "O 100%", "motion": "stretches Sb–O and Ga–O"}, {"frequency_cm-1": 505, "symmetry": "Bg", "relative_intensity": null, "raman_active": true, "kinetic_energy": "O 100%", "motion": "stretches Sb–O and Ga–O"}, {"frequency_cm-1": 644, "symmetry": "Au (∥ c)", "relative_intensity": 49, "raman_active": false, "kinetic_energy": "O 94%", "motion": "stretches Sb–O and Ga–O"}, {"frequency_cm-1": 656, "symmetry": "Eu (⊥ c)", "relative_intensity": 100, "raman_active": false, "kinetic_energy": "O 94%", "motion": "stretches Sb–O and Ga–O"}, {"frequency_cm-1": 784, "symmetry": "Ag", "relative_intensity": null, "raman_active": true, "kinetic_energy": "O 100%", "motion": "stretches Sb–O and Ga–O"}]}, "structure": {"cell": {"a": 5.535, "c": 7.961}, "sites": [["Sr", "4d", 0, 0.5, 0.25], ["Ga", "2a", 0, 0, 0], ["Sb", "2b", 0, 0, 0.5], ["O", "4e", 0, 0, 0.2513], ["O", "8h", 0.2151, 0.2847, 0]], "relaxed_in": "r²SCAN", "starting_structure": "a calculated one from the Materials Project"}, "ground_state": {"method": "r²SCAN", "program": "dft", "energy_above_hull_meV_per_atom": 0, "magnetic_order": "none"}, "notes_on_the_results": {"notes": ["The second strongest line, at 249 cm⁻¹, is 84% as strong as the strongest, so a small error could make them change places.", "The Born charges, as means over directions and each element's atoms, are 2.53 for Sr, 3.79 for Ga, 4.67 for Sb and −2.25 for O.", "The lowest vibration at Γ, at 23 cm⁻¹, is too near zero to tell whether the crystal would distort."]}, "run_times": {"this_property": ["r²SCAN DFPT Γ-point phonons, permittivity and Born charges with their ground state (10 atoms, 5×5×5 k-mesh, 5×5×5 k-mesh for the density and further k-points of its own for the field's response): 45 s on 4 vCPUs (AMD EPYC 9R45)."]}}